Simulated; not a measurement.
{"formula": "Zr6Ni16Al7", "space_group": "Fm-3m", "property": "relaxed structure and formation energy", "method": {"name": "r²SCAN", "program": "dft", "known_error": "On alloys and other crystals with few anions or none in our tests, it missed measured formation enthalpies by 0.05 eV per atom and volumes by 1.5% on average. Its competing phases and elements may have used any of our builds. Put on one zero, their energies agreed within 0.13 meV per atom in nine of ten, but about one magnetic run in fifty ended in another state."}, "notes": ["A learned potential took the relaxation's first steps, and DFT finished it. No distortion of lower symmetry was looked for, except any that an order of spins or orbitals brings, so the crystal may be unstable against one.", "The hull is built from a list of measured and predicted phases of these elements, in the same method. Most of those were relaxed by a learned potential and then loosely by DFT, which in a few left the potential's cell as it was.", "In our tests the cohesive energies of 22 transition metals missed by 0.4 eV per atom on average, and a compound carries its elements' errors in proportion.", "The states at the Fermi level are averaged over about 0.1 eV.", "A label such as Ni1 counts that element's sites, in the structure's order.", "The formation energy is relative to ω-Zr (lower in r²SCAN than its usual form), ferromagnetic fcc Ni and fcc Al.", "Our list of phases has no other structure of this formula, so none was compared."], "structure": {"cell": {"a": 11.611}, "sites": [["Zr", "24e", 0.2918, 0, 0], ["Ni", "32f", 0.1209, 0.1209, 0.1209], ["Ni", "32f", 0.3303, 0.3303, 0.3303], ["Al", "4a", 0, 0, 0], ["Al", "24d", 0, 0.25, 0.25]], "relaxed_in": "r²SCAN", "before_relaxation": {"source": "a calculated one from the Alexandria database", "space_group": "Fm-3m", "cell": {"a": 11.708}, "sites": [["Zr", "24e", 0.2928, 0, 0], ["Ni", "32f", 0.1207, 0.1207, 0.1207], ["Ni", "32f", 0.3309, 0.3309, 0.3309], ["Al", "4a", 0, 0, 0], ["Al", "24d", 0, 0.25, 0.25]]}}, "values": {"formation_energy_eV_per_atom": -0.616, "energy_above_hull_meV_per_atom": 0, "cohesive_energy_eV_per_atom": 5.23, "band_gap_eV": 0.0, "states_at_fermi_level_per_eV_per_atom": 0.71, "unenhanced_sommerfeld_coefficient_mJ_per_K2_per_mol_of_atoms": 1.66, "density_g_per_cm3": 7.11, "volume_Å3_per_atom": 13.49, "magnetic_order": "none", "dimensions_of_bonding": 3, "is_polar": false, "nearest_neighbours_Å": {"Ni–Al": 2.37, "Zr–Ni": 2.81}, "neighbours": {"Zr": "8 Ni (4 at 2.81 and 4 at 2.82 Å), 4 Al at 2.94 Å and 4 Zr at 3.42 Å [1 more Al at 3.39 Å]", "Ni1": "4 Al (1 at 2.43 and 3 at 2.54 Å), 6 Ni (3 at 2.56 and 3 at 2.81 Å) and 3 Zr at 2.81 Å", "Ni2": "3 Al at 2.37 Å, 6 Ni (3 at 2.56 and 3 at 2.64 Å) and 3 Zr at 2.82 Å [icosahedron]", "Al1": "8 Ni at 2.43 Å [cube]", "Al2": "8 Ni (4 at 2.37 and 4 at 2.54 Å) and 4 Zr at 2.94 Å [icosahedron]"}, "lowest_mixture_of_other_formulas": [{"formula": "Ni2ZrAl", "space_group": "P6_3/mmc", "share_of_atoms": 0.621, "formation_energy_eV_per_atom": -0.639, "structure_is_from": "OQMD"}, {"formula": "ZrNi3", "space_group": "P6_3/mmc", "share_of_atoms": 0.207, "formation_energy_eV_per_atom": -0.441, "structure_is_from": "the Materials Project"}, {"formula": "NiAl", "space_group": "Pm-3m", "share_of_atoms": 0.172, "formation_energy_eV_per_atom": -0.676, "structure_is_from": "the Materials Project"}], "energy_above_that_mixture_meV_per_atom": -11}, "notes_on_the_results": {"notes": ["The relaxed crystal is itself among the listed phases, one from Alexandria.", "No lower state came from starting with parallel or opposed spins."]}, "run_times": {"relaxation_and_ground_state": ["The learned potential PET-OMat, first guess at the structure, which DFT may not use (29 atoms): 8 s on 4 vCPUs (Intel Xeon).", "r²SCAN single point, 12 runs: from 10 s (29 atoms, 5×5×5 k-mesh, light settings) to 6.8 min (58 atoms, 54 k-points, spin-polarised, light settings) on 4 vCPUs, summing to 16 min.", "r²SCAN relaxation (29 atoms, 5×5×5 k-mesh, 5 steps): 30 s on 16 vCPUs (Intel Xeon).", "r²SCAN single point with band energies (29 atoms, 5×5×5 k-mesh, bands at 29 k-points): 42 s on 4 vCPUs (Intel Xeon 6975P-C).", "Together these used 75 vCPU-minutes."]}}